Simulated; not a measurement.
{"formula": "Ca3Ag2Au9", "space_group": "Immm", "property": "orbital make-up of the electronic states", "method": {"name": "r²SCAN, with Löwdin's projections of the states", "program": "our DFT code", "known_error": "In our tests on 61 crystals, our DFT code and VASP agreed within 0.05 eV on a centre and 1 point on a share nine times in ten, but another choice of orbitals often changes a share by 10 to 60% of itself, and typically moves a centre by 0.1 eV, or by 0.3 for an early metal's d and 0.7 for a metal's p."}, "notes": ["Our DFT code projects the states on free atoms' orbitals, made orthogonal by Löwdin's method, and our own script averages over energy, so counts and shares are approximate.", "A shell's centre is the mean energy of the middle 80% of its filled states, over all its element's atoms, and its marks are the means around their 10% and 90% points. Its count includes its share of the bonds, so a formally empty shell has one too.", "Energies are from the Fermi level, and states are counted down to −12 eV. A shell may have gaps between its marks, so its centre is a mean and needn't be a level. Weight in a distant band can pull a mark far out, and the centre too.", "Densities of states are of both spins, and are converged to about 5%, except beside narrow peaks and in dips. Those at the Fermi level are averaged over about 0.1 eV, so beside a steep edge they take in its tail.", "The empty d shell of Ca is projected on for the shares, and not for the counts.", "The d shell of Ca is wide enough to take in part of the neighbours' states, so its weight at the Fermi level can be too high.", "These states are calculated without spin–orbit coupling, which would split Au 5d."], "caution": "Some of these results are doubtful; see the notes after them.", "structure": {"cell": {"a": 4.523, "b": 9.964, "c": 13.141}, "sites": [["Ca", "2a", 0, 0, 0], ["Ca", "4i", 0, 0, 0.2943], ["Ag", "4h", 0, 0.1783, 0.5], ["Au", "2d", 0.5, 0, 0.5], ["Au", "8l", 0, 0.2807, 0.1279], ["Au", "8l", 0, 0.3663, 0.337]], "relaxed_in": "r²SCAN", "starting_structure": "a calculated one from the Alexandria database"}, "values": {"filled_shells": {"Ag 4d": {"electrons_per_atom": 9.9, "centre_eV": -4.73, "lower_mark_eV": -6.1, "upper_mark_eV": -3.1}, "Au 5d": {"electrons_per_atom": 9.8, "centre_eV": -4.34, "lower_mark_eV": -5.9, "upper_mark_eV": -2.6}}, "states_at_the_fermi_level_per_eV_per_atom": 0.25, "mean_states_per_eV_per_atom_in_ranges_from_the_fermi_level": {"−1.5 to 0 eV": 0.29, "−0.3 to 0 eV": 0.3, "0 to 0.3 eV": 0.25, "0 to 1.5 eV": 0.37}, "shares_at_the_fermi_level_percent": {"Ca 3d": 18, "Au 5d": 14, "Ag 4d": 2, "the rest": 66}, "states_at_the_fermi_level_per_eV_per_atom_of_its_element": {"Ca 3d": 0.21, "Ag 4d": 0.035, "Au 5d": 0.053}}, "ground_state": {"method": "r²SCAN", "program": "our DFT code", "energy_above_hull_meV_per_atom": 34, "magnetic_order": "none"}, "notes_on_the_results": {"notes": ["Within 1.5 eV of the Fermi level the density of states, per eV and atom and averaged over about 0.1 eV, is highest (0.43) at +1.35 eV. Within 1.5 eV of the Fermi level it is lowest (0.23) at +0.05 eV.", "The rest of the states lies in shells that aren't named, such as most elements' outer s, or in no orbital, as between the atoms. At the Fermi level it is so large that the named shells are a poor description. Most metals' empty p shells aren't projected on, so their neighbours' counts and shares take in part of that weight."]}, "run_times": {"this_property": ["Our DFT code, r²SCAN single point with density of states, 2 runs (14 atoms, 9×9×9 k-mesh, 16×16×16 k-mesh for the density of states): 95 s to 1.7 min each on 16 vCPUs (AMD EPYC).", "Of these, the runs added for the analysis of the shells (methods run: r²SCAN) used 25 vCPU-minutes.", "Of these, the runs added for the analysis of the Fermi level (methods run: r²SCAN) used 27 vCPU-minutes.", "A calculation may also rest on runs that weren't added for it."]}}